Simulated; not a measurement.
{"film": "silicon-rich hydrogenated amorphous silicon nitride (SiN:H) with 13% H", "guest": "Zn", "method": "Plane-wave PAW DFT in our DFT code, at Γ, in fixed periodic cells with one added atom of the guest. Many starts were proposed by a learned potential, and r²SCAN found every structure here, with a cutoff of 330 eV, coarse grids and a held total spin. Energies are single points at those structures, with a free spin and the program's search for lower electronic states, in r²SCAN, r²SCAN+rVV10 and PBEsol at 570 eV, and in HSE06 and DD-PBE0 at 510 eV. (The cutoffs are smooth, and the program's warnings quote their upper ends, 10% higher.) Another method may prefer another site, spin or path than r²SCAN's. DD-PBE0 is PBE0 with 1/ε∞ of exact exchange, here 0.25. A full shell with a wide gap was tested for a magnetic state only in r²SCAN. There is no spin–orbit coupling, and no thermal or zero-point term. A cell's highest filled and lowest empty Kohn–Sham levels are given where they lie at the guest, shifted for its images, which can put them outside the gap.", "cells": "The film is modelled by 5 periodic cells, with no surface, which were chosen from 12 for a low energy and a wide gap. Each was built from chosen groups, with no dangling bond, by Wooten, Winer and Weaire's bond switching on our own rough springs, at a chosen 2.6 g/cm³, so its chemistry is assumed, and a deposited film has more defects. The learned potential PET-MAD-S 1.6 then relaxed each, with or without a brief anneal, and kept whichever of 50 or more local disturbances lowered it, and r²SCAN+rVV10 relaxed it to zero stress. This record uses 2 of them.", "check_against_measurements": "We found no measured energy of solution or charge level to check these against. Ten ions' bonds in silica, two silicate glasses and As₂Se₃ were a mean of 3.7% from those in X-ray absorption, and mostly too long, which missed our mark of 3%. The measured ions have compensating charges nearby, which these lack, and six are in a glass of another composition.", "known_errors": "Cells scatter by a median 0.14 eV, and in 10 trials another seed's first search moved the stablest energy by a mean of 0.15 eV (each about 6% of a typical one), and at worst by 0.65 eV. In cells four times as large, 9 energies at charge +1 moved by a mean of 0.02 eV (about 1%), 16 at +2 by 0.10 eV (2%), and 10 at higher charges by 0.25 eV (5%), and at worst by 0.53 eV. About a tenth of charged sites have a potential that is centred away from the guest, and can be further off. VASP's r²SCAN, at the same structures, differed from 21 energies of solution by a mean of 0.04 eV (1.5%). A search twice as hard found a site over 0.1 eV lower for 16 of 81 charges, and ended that much higher for 3. Real films have rarer and deeper sites, and other defects, than a few small cells do, and their density may differ.", "film_alone": {"atoms_in_a_cell": {"Si": 52, "N": 56, "H": 16}, "density_g_per_cm3": 2.63, "r²SCAN_permittivity_at_Γ_as_a_median_of_three_cells": {"static": 7.06, "optical": 4.07}, "gap_at_Γ_eV": {"r²SCAN": 2.62, "r²SCAN+rVV10": 2.59, "PBEsol": 2.21, "HSE06": 3.29, "DD-PBE0": 4.03}, "flaws_summed_over_these_cells": {"Si with 3 bonds": 2}}, "definitions": "An energy of solution is that of moving one atom from its own crystal (hcp Zn, relaxed in each semilocal method on a dense mesh), or from the vacuum, to the lowest site found in a cell. Any electrons go to or from the middle of that method's gap. A real contact sets another Fermi level, and each eV higher adds the charge × 1 eV, so a negative energy needn't mean that the metal dissolves. A charge is the whole cell's, and needn't be the guest's oxidation state. Its images are corrected by Kumagai and Oba's scheme. Charges from 0 to +2 were tried. A learned potential relaxed over 100 starts in a cell, in its voids and its bonds, and at each charge r²SCAN relaxed the lowest few and some others. In cell 2 r²SCAN also started from low sites found there for Fe. The guest replaces no atom, so a slow reaction with the film could end lower. A charge has values only if r²SCAN leaves no loose electron, hole or spin in the film in at least half of the cells, though the film's own bonds may take up or give a pair of electrons. A level under 0 or over the gap lies in a band. Two of the film's atoms count as bonded up to 0.33 Å over their covalent radii's sum, unless both are Si, Ge, B or P and they share two or more N, O or C neighbours. A bond is listed as broken or made only if their distance also changes by over 0.5 Å, and a metal's contacts with metals, Si or Ge aren't listed.", "stablest_charge_at_mid-gap": {"r²SCAN": "0", "r²SCAN+rVV10": "0", "PBEsol": "0", "HSE06": "0", "DD-PBE0": "0"}, "its_mean_energy_of_solution_eV": {"from_its_crystal": {"r²SCAN": 0.91, "r²SCAN+rVV10": 0.81, "PBEsol": 1.05}, "from_the_free_atom": {"r²SCAN": -0.57, "r²SCAN+rVV10": -0.88, "PBEsol": -0.53, "HSE06": -0.11, "DD-PBE0": -0.12}}, "mean_charge_levels_over_the_valence_edge_eV": {"r²SCAN": {"+2/0": 0.37}, "r²SCAN+rVV10": {"+2/0": 0.37}, "PBEsol": {"+2/0": 0.36}, "HSE06": {"+2/0": 0.86}, "DD-PBE0": {"+2/0": 1.22}}, "methods_agree_on": {"the_stablest_charge": true, "the_sign_from_its_crystal": true, "the_sign_from_the_free_atom": true}, "by_charge": {"0": {"mean_from_its_crystal_eV": {"r²SCAN": 0.91, "r²SCAN+rVV10": 0.81, "PBEsol": 1.05}, "mean_from_the_free_atom_eV": {"r²SCAN": -0.57, "r²SCAN+rVV10": -0.88, "PBEsol": -0.53, "HSE06": -0.11, "DD-PBE0": -0.12}, "r²SCAN_lowest_sites": {"cell 1": {"from_its_crystal_eV": 0.98, "the_same_in_VASP_6.6.1_eV": 0.98, "film's_bonds_changed": {"broken": {"N–H": 1}}, "neighbours_Å": "H 1.50, H 1.93, N 1.94", "cell's_moment_μB": 0, "atoms_within_3.6_Å_of_the_guest_xyz": "H -0.59 -1.20 0.70; H 0.13 -0.58 -1.83; N 0.44 1.67 -0.88; H -1.38 1.36 1.17; N 2.18 -0.23 1.62; Si -0.90 2.11 -1.82; H -1.07 -0.17 2.82; Si 2.10 2.07 -0.71; Si -0.72 -0.42 -3.03; N -2.43 1.69 -1.08; Si 2.02 1.43 2.14; Si -2.49 2.13 0.56; N 3.28 0.70 -0.87; N 2.20 2.64 0.95"}, "cell 2": {"from_its_crystal_eV": 0.83, "film's_bonds_changed": {"broken": {"N–H": 1}}, "neighbours_Å": "H 1.51, N 1.88, N 2.41", "cell's_moment_μB": 0, "atoms_within_3.6_Å_of_the_guest_xyz": "H -0.18 -0.06 -1.50; N 1.14 0.40 1.44; H -0.31 -2.34 0.18; N -2.37 0.14 0.40; N -1.07 2.49 0.93; Si 1.80 1.97 1.25; Si -2.66 0.52 -1.33; Si 0.95 -0.27 2.95; N 2.06 2.31 -0.39; H 2.13 -2.31 0.05; H 0.49 1.47 -2.80; Si -2.44 1.63 1.44; H 2.68 1.68 -0.89; N -2.02 2.10 -1.78; Si -1.19 3.16 -0.68"}}}, "+1": {"mean_from_its_crystal_eV": {"r²SCAN": 2.21, "r²SCAN+rVV10": 2.08, "PBEsol": 2.11}, "mean_from_the_free_atom_eV": {"r²SCAN": 0.73, "r²SCAN+rVV10": 0.39, "PBEsol": 0.53, "HSE06": 0.98, "DD-PBE0": 0.98}, "r²SCAN_lowest_sites": {"cell 1": {"from_its_crystal_eV": 2.27, "the_same_in_VASP_6.6.1_eV": 2.27, "charge_correction_in_that_eV": 0.23, "film's_bonds_changed": "none", "neighbours_Å": "N 2.21, N 2.40, N 2.41", "cell's_moment_μB": 1.0, "guest's_Hirshfeld_moment_μB": 0.55, "highest_filled_level": {"over_the_film's_valence_edge_eV": -0.07, "share_on_the_guest": 0.48}, "lowest_empty_level": {"over_the_film's_valence_edge_eV": 1.23, "share_on_the_guest": 0.45}, "atoms_within_3.6_Å_of_the_guest_xyz": "N -1.90 -0.60 -0.96; N -0.24 2.33 0.49; H 0.44 -1.71 1.65; N -0.28 1.24 -2.05; H 1.26 -0.80 -2.56; Si -0.28 2.74 -1.20; N -2.34 0.93 1.71; Si -3.03 -0.14 0.50; Si -1.85 0.51 -2.41; Si 1.14 0.65 -2.83; Si -1.79 2.55 1.33; Si 1.13 -1.32 2.91; Si 1.17 3.13 1.20"}, "cell 2": {"from_its_crystal_eV": 2.15, "charge_correction_in_that_eV": 0.22, "film's_bonds_changed": "none", "neighbours_Å": "N 2.06, N 2.15, N 2.16", "cell's_moment_μB": 1.0, "guest's_Hirshfeld_moment_μB": 0.42, "highest_filled_level": {"over_the_film's_valence_edge_eV": 0.65, "share_on_the_guest": 0.41}}}}, "+2": {"mean_from_its_crystal_eV": {"r²SCAN": 2.79, "r²SCAN+rVV10": 2.66, "PBEsol": 2.54}, "mean_from_the_free_atom_eV": {"r²SCAN+rVV10": 0.98, "PBEsol": 0.95, "HSE06": 1.46, "DD-PBE0": 1.46}, "r²SCAN_lowest_sites": {"cell 1": {"from_its_crystal_eV": 2.65, "the_same_in_VASP_6.6.1_eV": 2.69, "charge_correction_in_that_eV": 0.93, "film's_bonds_changed": "none", "neighbours_Å": "H 1.74, N 2.06, N 2.08, N 2.21", "cell's_moment_μB": 0, "atoms_within_3.6_Å_of_the_guest_xyz": "H 0.81 -0.98 -1.19; N -1.97 0.13 -0.58; N -0.25 -0.40 2.03; N 1.05 1.94 0.16; N 2.34 -0.24 1.39; H 1.43 0.90 -2.20; Si 1.25 -1.26 2.25; Si -0.55 2.79 0.49; Si -2.01 1.85 -0.96; Si 2.23 1.50 1.49; Si 1.00 -2.54 -1.45; Si 1.75 2.18 -1.50; Si -0.19 1.20 2.95; Si -1.64 -1.47 2.45; N -1.16 2.30 2.07; Si -2.58 -0.87 -1.88; N 1.22 -2.76 1.41; N -0.42 -3.25 -0.83; Si -3.32 0.20 0.63; H 3.20 -0.65 1.03; N -1.20 2.35 -2.36"}, "cell 2": {"charge_correction_in_that_eV": 0.92, "film's_bonds_changed": {"broken": {"N–H": 1}, "made": {"Si–N": 1, "Si–H": 1}}, "neighbours_Å": "H 1.81, H 1.84, N 2.02, N 2.12, N 2.51", "cell's_moment_μB": 0, "atoms_within_3.6_Å_of_the_guest_xyz": "H -0.31 -0.43 1.73; H 0.10 -1.83 0.01; N -1.75 0.92 -0.39; N 1.83 0.55 -0.92; N 0.20 -0.90 -2.33; H -2.48 0.19 -0.38; Si 0.70 -2.26 -1.35; Si 1.03 0.61 -2.58; Si 2.19 1.82 0.31; N 1.87 1.12 1.94; N -0.04 1.99 -2.33; Si -2.12 2.11 0.92; Si -0.90 0.18 3.01; Si -1.77 1.63 -2.10; Si 3.11 -0.64 -0.80; H 1.90 -2.58 1.04; N -1.61 1.67 2.53; N 2.38 -2.09 -1.33; Si 0.57 3.49 0.18"}}}}, "doubts": ["Some of these results are doubtful; see the notes after them."], "notes_on_the_results": {"doubts": ["No lower charge than the stablest was tried.", "At charge +2 in cell 2, the film ends 0.54 eV lower in r²SCAN once the guest is taken out again, and that gain isn't counted."]}, "run_times": ["relaxations with a learned potential, and not DFT, 12 runs (125 atoms): 5 to 28 s each on one shared H100.", "relaxations at each charge, in r²SCAN at the searches' cutoff, in our DFT code, 2 runs (125 atoms): 1,278 to 2,883 s each on 8 vCPUs (AMD EPYC 9755, Intel Xeon).", "relaxations at each charge, in r²SCAN at the searches' cutoff, in our DFT code, 4 runs (125 atoms): 58 to 168 s each on 4 vCPUs (AMD EPYC, AMD EPYC 9755).", "single points in r²SCAN, then r²SCAN+rVV10, then PBEsol, with the search for lower states, in our DFT code, 8 runs (124 to 125 atoms): 68 to 303 s each on 8 vCPUs (AMD EPYC, Intel Xeon).", "single points in HSE06, then DD-PBE0, with the search for lower states, in our DFT code, 2 runs (124 atoms): 13 to 14 s each on one H200.", "relaxations of the film with the guest taken out, in r²SCAN at the searches' cutoff, in our DFT code, 2 runs (124 atoms): 253 to 285 s each on 4 vCPUs (AMD EPYC, Intel Xeon).", "single points in HSE06, then DD-PBE0, with the search for lower states, in our DFT code, 6 runs (125 atoms): 13 to 21 s each on one H100.", "single points in r²SCAN, with the search for lower states, in our DFT code (124 atoms): 175 s on 8 vCPUs (Intel Xeon).", "the free atom in r²SCAN, in our DFT code (1 atoms): 19 s on 8 vCPUs (AMD EPYC).", "the free atom in r²SCAN+rVV10, in our DFT code (1 atoms): 18 s on 8 vCPUs (AMD EPYC).", "the free atom in PBEsol, in our DFT code (1 atoms): 8 s on 8 vCPUs (AMD EPYC).", "the free atom in HSE06, in our DFT code (1 atoms): 29 s on 8 vCPUs (AMD EPYC).", "the free atom in DD-PBE0, in our DFT code (1 atoms): 27 s on 8 vCPUs (AMD EPYC).", "the guest's own crystal, relaxed in r²SCAN, in our DFT code (2 atoms): 11 s on 8 vCPUs (AMD EPYC).", "the guest's own crystal, relaxed in r²SCAN+rVV10, in our DFT code (2 atoms): 12 s on 8 vCPUs (AMD EPYC).", "the guest's own crystal, relaxed in PBEsol, in our DFT code (2 atoms): 8 s on 8 vCPUs (AMD EPYC)."]}